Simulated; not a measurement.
{"formula": "Hf2ZrPdCu2Al3", "space_group": "Amm2", "property": "orbital make-up of the electronic states", "method": {"name": "r²SCAN, with Löwdin's projections of the states", "program": "our DFT code", "known_error": "In our tests on 61 crystals, our DFT code and VASP agreed within 0.05 eV on a centre and 1 point on a share nine times in ten, but another choice of orbitals often changes a share by 10 to 60% of itself, and typically moves a centre by 0.1 eV, or by 0.3 for an early metal's d and 0.7 for a metal's p."}, "notes": ["Our DFT code projects the states on free atoms' orbitals, made orthogonal by Löwdin's method, and our own script averages over energy, so counts and shares are approximate.", "A shell's centre is the mean energy of the middle 80% of its filled states, over all its element's atoms, and its marks are the means around their 10% and 90% points. Its count includes its share of the bonds, so a formally empty shell has one too.", "Energies are from the Fermi level, and states are counted down to −12 eV, or −17 for Hf 5d, Zr 4d and Al 3p. A shell may have gaps between its marks, so its centre is a mean and needn't be a level. Weight in a distant band can pull a mark far out, and the centre too.", "Densities of states are of both spins, and are converged to about 5%, except beside narrow peaks and in dips. Those at the Fermi level are averaged over about 0.1 eV, so beside a steep edge they take in its tail.", "The rest of the states lies in shells that aren't named, such as most elements' outer s, or in no orbital, as between the atoms. Most metals' empty p shells aren't projected on, so their neighbours' counts and shares take in part of that weight.", "These states are calculated without spin–orbit coupling, which would split Hf 5d."], "structure": {"cell": {"a": 4.044, "b": 11.36, "c": 6.51}, "sites": [["Hf", "4d", 0, 0.2117, 0], ["Zr", "2a", 0, 0, 0.3643], ["Pd", "2a", 0, 0, 0.7932], ["Cu", "4e", 0.5, 0.1685, 0.2869], ["Al", "2b", 0.5, 0, 0.0389], ["Al", "4e", 0.5, 0.1245, 0.6624]], "relaxed_in": "r²SCAN", "starting_structure": "a calculated one from the Open Quantum Materials Database"}, "values": {"filled_shells": {"Hf 5d": {"electrons_per_atom": 3.0, "centre_eV": -2.1, "lower_mark_eV": -5.3, "upper_mark_eV": -0.3}, "Zr 4d": {"electrons_per_atom": 3.1, "centre_eV": -1.92, "lower_mark_eV": -5.0, "upper_mark_eV": -0.3}, "Pd 4d": {"electrons_per_atom": 9.2, "centre_eV": -4.36, "lower_mark_eV": -5.6, "upper_mark_eV": -2.8}, "Cu 3d": {"electrons_per_atom": 9.6, "centre_eV": -3.59, "lower_mark_eV": -4.2, "upper_mark_eV": -2.8}, "Al 3p": {"electrons_per_atom": 2.5, "centre_eV": -2.97, "lower_mark_eV": -6.5, "upper_mark_eV": -0.5}}, "states_at_the_fermi_level_per_eV_per_atom": 0.39, "mean_states_per_eV_per_atom_in_ranges_from_the_fermi_level": {"−1.5 to 0 eV": 0.71, "−0.3 to 0 eV": 0.53, "0 to 0.3 eV": 0.29, "0 to 1.5 eV": 0.45}, "shares_at_the_fermi_level_percent": {"Hf 5d": 40, "Zr 4d": 22, "Al 3p": 18, "Cu 3d": 8, "Pd 4d": 3, "the rest": 9}, "states_at_the_fermi_level_per_eV_per_atom_of_its_element": {"Hf 5d": 0.69, "Zr 4d": 0.76, "Pd 4d": 0.1, "Cu 3d": 0.15, "Al 3p": 0.2}}, "ground_state": {"method": "r²SCAN", "program": "our DFT code", "energy_above_hull_meV_per_atom": 0, "magnetic_order": "none"}, "notes_on_the_results": {"notes": ["Within 1.5 eV of the Fermi level the density of states, per eV and atom and averaged over about 0.1 eV, is highest (0.89) at −0.50 eV. It stays above half of that from −1.58 to −0.08 eV, which reaches beyond those 1.5 eV. Within 1.5 eV of the Fermi level it is lowest (0.25) at +0.25 eV."]}, "run_times": {"this_property": ["Our DFT code, r²SCAN single point with density of states (9 atoms, 441 k-points, 2,304-point k-mesh for the density of states): 51 s on 16 vCPUs (AMD EPYC)."]}}